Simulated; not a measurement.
{"formula": "CrF2", "space_group": "P2_1/c", "property": "relaxed structure and ground state", "method": {"name": "r²SCAN", "program": "dft", "in_general": "The crystal is relaxed with density functional theory in a plane-wave PAW code, using r²SCAN, a meta-GGA functional, with spin. DFT starts from a learned potential's guess (PET-MAD or PET-OMat) where that lies near the starting structure, and from the starting structure too where the guess goes far. A few collinear magnetic orders are tried wherever a moment survives, and the relaxation keeps the starting symmetry unless such an order lowers it. All this is at 0 K, for perfectly ordered crystals, without zero-point energy, spin–orbit coupling, a Hubbard U or long-range dispersion forces."}, "structure": {"cell": {"a": 3.58, "b": 4.663, "c": 5.508, "beta": 121.76}, "sites": [["Cr", "2a", 0, 0, 0], ["F", "4e", 0.2447, 0.1971, 0.7943]], "relaxed_in": "r²SCAN", "starting_structure": "a measured one from the Crystallography Open Database", "before_relaxation": {"space_group": "P2_1/c", "cell": {"a": 3.505, "b": 4.718, "c": 5.561, "beta": 122.27}, "sites": [["Cr", "2a", 0, 0, 0], ["F", "4e", 0.253, 0.203, 0.797]]}}, "values": {"volume_Å3_per_atom": 13.03, "density_g_per_cm3": 3.82, "formation_energy_eV_per_atom": -2.702, "cohesive_energy_eV_per_atom": 4.45, "band_gap_eV": 1.44, "least_direct_gap_eV": 1.54, "magnetic_order": "ferromagnetic", "net_spin_moment_μB_per_formula_unit": 4.0, "largest_atomic_spin_moment_μB": 3.1}, "measured": ["Measured at an unlisted temperature: a = 3.505 Å, b = 4.718 Å, c = 5.561 Å and β = 122.27° (Wyckoff, Crystal Structures, volume 1, 1963; COD 9009095). The relaxed volume is 0.6% larger. In the measured cell, the relaxed fractional coordinates put every atom within 0.04 Å of its measured place."], "notes_on_the_results": {"notes": ["Relaxed CrF₂: space group P2_1/c, 6 atoms in the primitive cell, 13.03 Å³ per atom, 3.82 g/cm³", "Neighbours: Cr has 6 F (2 at 1.97, 2 at 1.99 and 2 at 2.49 Å) [CrF₆ octahedron, uneven bonds, angles 74 to 106°]. F has 3 Cr (1 at 1.97, 1 at 1.99 and 1 at 2.49 Å, the nearest two 131° apart). The shortest Cr–Cr distance is 3.58 Å.", "The strongest bonds, judged by their lengths, form a three-dimensional network, which would be layers without the Cr–F bonds of 2.49 Å or more.", "Formation energy: −2.702 eV per atom, from antiferromagnetic bcc Cr (space group Im-3m) and F₂ molecules.", "Cohesive energy: 4.45 eV per atom, from free atoms. The elements' own are Cr 3.49, F 0.88.", "Magnetism: ferromagnetic, with a net moment of 4.00 μB per formula unit (μ₀M = 1.193 T). The moments within atomic spheres, whose radii are about 0.4 of each atom's shortest bond and so grow with it, are Cr 3.10, F 0.03 μB.", "This is the lowest state found from 11 collinear starts. On the structure relaxed from parallel spins, rougher runs with fewer k-points give the states these energies in meV per Cr, by the share of Cr–Cr pairs that are opposed: parallel, 0; none at 3.58 Å, 1/4 at 3.61 Å and half at 4.66 Å, +1.0; none at 3.58 Å, half at 3.61 Å and all at 4.66 Å, +1.7; none at 3.58 Å, half at 3.61 Å and none at 4.66 Å, +1.7; all at 3.58 Å, all at 3.61 Å and none at 4.66 Å, +7.2. With each relaxed and with the full k-points, the best other state of short period lies 1.4 meV per Cr higher. An order that turns over less often, as with two layers up and two down, or unevenly, as with one spin in four, lies closer to parallel spins, at +0.9 meV per Cr with the full k-points, but isn't counted as the best other state. The list leaves out further states, from +3.0 up.", "Band gap (r²SCAN): 1.44 eV, indirect, from the zone-boundary point k = (0, 0.5, 0.5) to a point near k = (0.24, 0, −0.08). Both edges belong to the majority spin. The least direct gap within one spin is 1.54 eV, at a point near k = (0.13, 0, −0.03). Here k is in the reciprocal axes of the conventional cell."]}, "run_times": {"this_calculation": ["r²SCAN single point, 17 runs (spin-polarised): from 5 s (6 atoms, 90 k-points, light settings) to 23 s (12 atoms, 48 k-points, light settings) on 4 vCPUs, summing to 2.9 min.", "r²SCAN single point (24 atoms, 24 k-points, spin-polarised, light settings): 7 s on 16 vCPUs (Intel Xeon).", "r²SCAN relaxation (6 atoms, 112 k-points, spin-polarised, 9 steps): 16 s on 4 vCPUs (AMD EPYC).", "r²SCAN relaxation, 4 runs (spin-polarised): from 4 s (6 atoms, 480 k-points, 2 steps) to 17 s (24 atoms, 128 k-points, 5 steps) on 16 vCPUs (AMD EPYC), summing to 42 s.", "r²SCAN single point with band energies (6 atoms, 512 k-points, bands at 225 k-points, spin-polarised): 6 s on 16 vCPUs (AMD EPYC).", "r²SCAN single point with band energies, 2 runs (6 atoms, 512 k-points, spin-polarised): 12 s (bands at 10 k-points) and 13 s (bands at 41 k-points) on 4 vCPUs (AMD EPYC).", "Together these used 29 vCPU-minutes."]}}